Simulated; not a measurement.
{"formula": "CsLiPuBr6", "space_group": "P-31c", "property": "Bader charges", "method": {"name": "r²SCAN+U (U = 1 eV on Pu), with Bader's analysis of the density", "program": "our DFT code", "known_error": "In our tests on over 100 crystals, our DFT code's and VASP's mean charges of an element differed by 0.01 e in the median, and by about 0.3 e at most, in perchlorates, where our DFT code's match a calculation with all the electrons."}, "notes": ["A Bader charge is not an oxidation state: in a salt it's usually smaller, and in an alloy it also counts how the atoms share the space.", "Our own script averages the atoms' charges, and gives any maximum of the density on a bond between two like atoms of a non-metal or metalloid to those atoms.", "The values leave out spin–orbit coupling.", "The remaining notes are on the crystal's structure and ground state.", "r²SCAN+U can choose the wrong magnetic order, or give one to a crystal that really has none."], "caution": "The crystal's structure or ground state is in some doubt; see the notes after the results.", "structure": {"cell": {"a": 7.049, "c": 16.799}, "sites": [["Cs", "2b", 0, 0, 0], ["Li", "2c", "1/3", "2/3", 0.25], ["Pu", "2d", "2/3", "1/3", 0.25], ["Br", "12i", 0.0012, 0.3655, 0.6531]], "relaxed_in": "r²SCAN+U (U = 1 eV on Pu)", "starting_structure": "a calculated one from the Alexandria database"}, "values": {"mean_charges_e": {"Cs": 0.89, "Li": 0.92, "Pu": 2.12, "Br": -0.66}, "mean_basin_volumes_Å3": {"Cs": 40.2, "Li": 4.1, "Pu": 19.2, "Br": 41.8}}, "ground_state": {"method": "r²SCAN+U", "program": "our DFT code", "energy_above_hull_meV_per_atom": 33, "magnetic_order": "ferromagnetic", "kind_of_order_is_decided_in_this_method": false}, "notes_on_the_results": {"notes": ["The basins leave out 13% of the cell, where the density is under 0.001 electrons per bohr³.", "The remaining notes are on the crystal's structure and ground state.", "The ground state's moments on plutonium are the spins alone, without the orbital moments that spin–orbit coupling brings. The real moments on plutonium, and their order, may be quite different, or they may vanish.", "The magnetic order is undecided, since the lowest states are too close to rank with confidence. The spins lie 7.0 Å or more apart and hardly couple, so they would be paramagnetic at all but the lowest temperatures."]}, "run_times": {"this_property": ["Our DFT code, r²SCAN+U single point with Bader charges (18 atoms, 75 k-points, spin-polarised): 63 s on 16 vCPUs (Intel Xeon)."]}}